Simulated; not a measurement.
{"formula": "Cu3NbTe4", "space_group": "P-43m", "property": "point defect", "of": {"defect": "Mg on Cu's site"}, "method": {"name": "r²SCAN+rVV10 supercell at one k-point, searched from several starting structures in PBEsol, corrected for its size, and set against HSE06's band edges", "program": "VASP 6.6.1, with our DFT code for the band edges and the permittivity, our DFT code for the search for higher spins, and pydefect 0.10.1 for the correction", "known_error": "Twenty donors' levels were 0.15 eV from measured ones on average, but the seven deeper than 0.1 eV were 0.4 off and the worst 1.4; formation energies were 0.5 eV off for Schottky and Frenkel pairs, nearly all in halides, and a like calculation of neutral oxygen vacancies was 0.8 eV off."}, "notes": ["Charges from +1 to −1 were calculated, in a supercell of 48 atoms whose images lie 10.2 Å apart. There, at one mean-value k-point, away from Γ, VASP relaxed ten defect structures with PBEsol, and then, with r²SCAN+rVV10, the best at each charge that the defect held. A relaxation stops, often at its first step in the second functional, once it is predicted to gain under 4 meV more in the first or 8 meV in the second, and that gain is counted. One that runs out of steps may have up to 50 meV left. The size correction (after Kumagai and Oba) uses a static permittivity of 9.8.", "Only the nearest neighbours are listed, so longer bonds may be left out.", "The remaining notes are on the crystal's structure and ground state.", "r²SCAN+rVV10 puts Cu's and Ag's filled d levels too high, so such a compound's gap is typically 0.6 to 1.1 eV too narrow, and can close."], "caution": "Some of these results are doubtful; see the notes after them.", "structure": {"cell": {"a": 5.906}, "sites": [["Cu", "3c", 0, 0.5, 0.5], ["Nb", "1b", 0.5, 0.5, 0.5], ["Te", "4e", 0.2408, 0.2408, 0.2408]], "relaxed_in": "r²SCAN+rVV10", "starting_structure": "a calculated one from the Materials Project"}, "values": {"host_band_gap_eV": 1.52, "stable_charges": [1, 0], "further_charges_may_be_stable": true, "transition_levels": [{"charges": "+1/0", "above_valence_band_eV": 1.02, "below_conduction_band_eV": 0.5}], "formation_energy_with_fermi_level_at_valence_band_top_eV": {"+1": 0.39, "0": 1.41}, "formation_energy_with_fermi_level_in_mid_gap_eV": 1.15, "growth_for_these_energies": {"favours_the_defect": "most", "chemical_potentials_from_elements_at_0_K_eV": {"Mg": -1.56, "Cu": 0.0}, "in_equilibrium_with": ["elemental Cu", "solid NbTe₂ from the Materials Project", "solid MgTe from the Materials Project"]}, "unpaired_electrons": {"+1": 0, "0": 1}, "capture_of_a_carrier": {"charge_before": 0, "captures": "hole", "zero_phonon_line_eV": 1.02, "relaxation_energy_eV": 0.03, "mean_phonon_energy_meV": null, "huang_rhys_factor": null, "classical_barrier_to_nonradiative_capture_eV": null, "emission_peak_if_radiative_eV": 0.99, "emission_width_at_300_K_eV": 0.1}}, "ground_state": {"method": "r²SCAN+rVV10", "program": "our DFT code", "energy_above_hull_meV_per_atom": 0, "magnetic_order": "none"}, "notes_on_the_results": {"notes": ["Aligned by the mean electrostatic potential, HSE06's valence-band top lies 0.34 eV below r²SCAN+rVV10's, and its conduction-band bottom 0.11 eV above r²SCAN+rVV10's, whose gap is 1.07 eV with the supercell's settings. These values leave out spin–orbit coupling, which narrows the ground state's gap by 0.08 eV. Unless it is said below, a deep level stays put while those edges move, so its depth changes by that edge's shift.", "At a charge of +1, it has 4 Te at 2.75 Å and 2 Nb at 3.11 Å, where Cu had 4 Te at 2.59 Å and 2 Nb at 2.95 Å. At a charge of 0, with one unpaired electron and 81% of the atoms' spin on two Nb, it has 4 Te at 2.75 Å and 2 Nb at 3.09 Å, where Cu had 4 Te at 2.59 Å and 2 Nb at 2.95 Å.", "Where a closed shell's last filled and first empty orbitals lay close in energy and were at least partly localised, our DFT code relaxed it in r²SCAN+rVV10 both without spin and as a triplet. For the charge of −1, where they lay 0.14 eV apart, the triplet was then relaxed in VASP too, and there it lies 0.20 eV lower than the closed shell once the spread carriers have moved with the band edges (0.09 eV lower before), and so takes its place. No state with opposed spins and no net moment was sought.", "At a charge of 0 the defect can capture a hole from the valence-band top, which frees 1.02 eV. The atoms then move, by 1.1 amu^½ Å in mass-weighted distance, and give 0.03 eV to phonons, so the emission peaks at 0.99 eV. They relax too little within the cell for the phonons' energy to be told from noise, but by a classical estimate the band is 0.10 eV wide at half its height at 300 K. As it came, that energy is 19 meV, for a Huang–Rhys factor of 1.7, which is only for information. The two states' parabolas cross 7.5 eV up, which is the classical barrier to capture without light. Any error in HSE06's gap passes into these energies. With so little relaxation the barrier can't be told from noise either. In our tests in GaN, this method's emission peaks were 0.15 to 0.9 eV too low.", "At a charge of −1 the extra electrons spread widely from each of the search's usual starting structures that settled in PBEsol, whose conduction band lies too low. So four distorted starting structures were relaxed again at a k-point where that band lies 0.18 eV higher. None gave a settled structure with those electrons localised in the gap. The triplet at that charge comes from a separate test. A DX centre isn't ruled out.", "These further numbers aren't settled. A state at a charge of −1 isn't counted, since a carrier is too loosely held for this method to be trusted on its energy. If it is counted, then by r²SCAN+rVV10's own states, at +1, 0 and −1, (0/−1) lies 0.02 eV below the conduction-band bottom. A carrier in a wide orbital is counted from its band edge there, and moves with it from r²SCAN to HSE06. The energy of so spread an electron depends on the cell. At its one k-point, the perfect crystal's lowest empty level lies 0.08 eV above the conduction-band bottom."]}, "run_times": {"this_property": ["Our DFT code, r²SCAN single point, 2 runs (8 atoms): 13 s (256 k-points) and 15 s (54 k-points) on 4 vCPUs.", "Our DFT code, r²SCAN single point with band energies, 3 runs (8 atoms): from 7 s (54 k-points, bands at 19 k-points) to 11 s (5×5×5 k-mesh, bands at 4 k-points) on 4 vCPUs (Intel Xeon), summing to 26 s.", "Our DFT code, HSE06 single point with band energies (8 atoms, 5×5×5 k-mesh, bands at 5 k-points): 77 s on 16 vCPUs (AMD EPYC).", "Our DFT code, r²SCAN DFPT Γ-point phonons, permittivity and Born charges with their ground state (8 atoms, 5×5×5 k-mesh, further k-points of its own for the field's response): 90 s on 16 vCPUs (AMD EPYC).", "pydefect, finite-size charge corrections, 14 runs: 2 to 3 s each on 4 vCPUs (AMD EPYC), summing to 35 s.", "Our DFT code, r²SCAN+rVV10 relaxation of a supercell's atoms, to compare its spins, 2 runs (48 atoms, 1 k-point): 3.0 min (2 steps) and 5.2 min (spin-polarised, 3 steps) on 4 vCPUs (Intel Xeon).", "Its runs, timed or not, include those on the perfect crystal, and any on an element, but not those behind its hull of competing phases."]}}